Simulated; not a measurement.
{"formula": "C8H10CuN4O6", "space_group": "P-1", "property": "refractive index and optical absorption", "method": {"name": "r²SCAN+rVV10 by independent particles, moved to HSE06's gap, without excitons, local fields, phonons or spin–orbit coupling", "program": "dft", "known_error": "We have no test on magnets, and in our tests on 54 other crystals with direct gaps over 1.2 eV, it missed the refractive index measured below the gap by 3% on average."}, "notes": ["In a magnet one shift for all transitions is crude, and those within an ion's own shell, which colour many such crystals, are missing. Local fields, which are strong in a molecule or a molecular ion, would lower the index most along its bonds, and can halve the birefringence, though they hardly changed a carbonate's.", "The onsets share the error of HSE06's gap. In our tests on nine magnetic oxides of copper, HSE06's gap was always wider than the measured one, by 1.4 eV on average.", "Coordinates of k are in the reciprocal axes of the conventional cell.", "The remaining notes are on the crystal's structure and ground state.", "r²SCAN binds monovalent Cu in oxides too weakly against divalent Cu and the metal, by about 0.1 eV for each Cu atom in our test against measurement. So it makes Cu₂O unstable against CuO and Cu, though the real one is stable.", "Without a U, the gap in r²SCAN+rVV10 of a compound with moments on an open d shell can be several times too narrow.", "r²SCAN+rVV10 can choose the wrong magnetic order, or give one to a crystal that really has none."], "caution": "Some of these results are doubtful; see the notes after them.", "values": {"refractive_index_at_long_wavelengths": 1.73, "electronic_permittivity": 3.0, "refractive_index_at_589_nm": 1.77, "refractive_index_at_589_nm_by_polarisation": {"nearly perpendicular to the bc plane": 1.49, "at 7° from c": 1.86, "at 9° from b": 1.93}, "birefringence_at_long_wavelengths": 0.387, "birefringence_at_589_nm": 0.436, "abbe_number": 25, "onset_of_direct_absorption_at_1_per_μm_eV": 4.29, "onset_above_band_gap_eV": 0.96, "onset_of_direct_absorption_at_10_per_μm_eV": 4.88, "direct_absorption_at_589_nm_per_μm": 0, "efficiency_of_an_ideal_solar_cell_0.5_μm_thick_by_direct_absorption_percent": 0.4}, "structure": {"cell": {"a": 6.793, "b": 9.031, "c": 9.794, "alpha": 103.28, "beta": 107.57, "gamma": 103.25}, "sites": [["Cu", "2i", 0.2246, 0.354, 0.1259], ["C", "2i", 0.1793, 0.0727, 0.2646], ["C", "2i", 0.1715, 0.0686, 0.4021], ["C", "2i", 0.2159, 0.3135, 0.3953], ["C", "2i", 0.241, 0.4797, 0.417], ["C", "2i", 0.2686, 0.397, 0.869], ["C", "2i", 0.2815, 0.6931, 0.3485], ["C", "2i", 0.2893, 0.7375, 0.4942], ["C", "2i", 0.3011, 0.2331, 0.8726], ["O", "2i", 0.1356, 0.7481, 0.9989], ["O", "2i", 0.2538, 0.4781, 0.9892], ["O", "2i", 0.2621, 0.4397, 0.7573], ["O", "2i", 0.2981, 0.1986, 0.9917], ["O", "2i", 0.3274, 0.1484, 0.7658], ["O", "2i", 0.3411, 0.8605, 0.8272], ["N", "2i", 0.2089, 0.2268, 0.2627], ["N", "2i", 0.1943, 0.2211, 0.4826], ["N", "2i", 0.2516, 0.532, 0.3016], ["N", "2i", 0.2626, 0.6012, 0.5353], ["H", "2i", 0.1854, 0.6544, 0.9977], ["H", "2i", 0.1655, 0.9764, 0.1699], ["H", "2i", 0.1501, 0.972, 0.4485], ["H", "2i", 0.1997, 0.7978, 0.9358], ["H", "2i", 0.2179, 0.2643, 0.595], ["H", "2i", 0.2659, 0.5943, 0.6384], ["H", "2i", 0.2997, 0.7654, 0.2767], ["H", "2i", 0.3182, 0.8513, 0.5743], ["H", "2i", 0.3472, 0.9664, 0.8162], ["H", "2i", 0.4868, 0.8695, 0.8918]], "relaxed_in": "r²SCAN+rVV10", "starting_structure": "a measured one from the Crystallography Open Database"}, "ground_state": {"method": "r²SCAN+rVV10", "program": "dft", "energy_above_hull_meV_per_atom": 153, "magnetic_order": "ferromagnetic", "kind_of_order_is_decided_in_this_method": false}, "notes_on_the_results": {"notes": ["Every transition is moved up by 1.61 eV, which makes the least direct gap 3.34 eV, as in HSE06. That is also its band gap, to within 0.02 eV.", "The transition across r²SCAN+rVV10's least direct gap, at the zone-boundary point k = (0.5, 0, 0), is forbidden or nearly so: its Kane energy 2|p|²/m is under 0.01 eV. The first transition at that point whose mean Kane energy is 1 eV or more lies 1.56 eV higher.", "Direct absorption that is under 1 per μm, but can still matter in a thick piece, begins at the least direct gap of 3.34 eV.", "Some polarisation reaches 1 per μm at 3.60 eV, but from 3.69 to 4.28 eV none does, and only at 4.93 eV do they all. The first polarisation lies at 31° from a and the last at 32° from a, 44° apart. In between, the strongest absorption falls back to 0.00 per μm, at 3.92 eV.", "Up to 10 eV, the mean ε₂, smoothed by 0.1 eV, has 5 peaks, of which the lowest in energy and the most prominent are 6.1 at 5.1 eV, 1.3 at 6.4 eV, 2.8 at 7.2 eV and 2.0 at 8.6 eV.", "A weaker band lies below the main absorption, and the onset at 1 per μm may be either's.", "The remaining notes are on the crystal's structure and ground state.", "Its volume ends 6% smaller than in the measured structure from which it began. The calculation leaves out thermal and zero-point expansion.", "The magnetic order is undecided, since the lowest states are too close to rank with confidence."]}, "run_times": {"this_property": ["HSE06 single point with band energies (58 atoms, 18 k-points, bands at 6 k-points, spin-polarised): 99 s on 32 vCPUs (Intel Xeon).", "r²SCAN+rVV10 single point with independent-particle optics (58 atoms, 80 k-points, 20-point k-mesh for the optics, 251 bands, k·p interpolation between the k-points, spin-polarised): 3.0 min on 16 vCPUs (Intel Xeon).", "r²SCAN+rVV10 single point with independent-particle optics (58 atoms, 80 k-points, 1 k-point for the optics, 74 empty bands, spin-polarised): 3.3 min on 16 vCPUs (Intel Xeon).", "Together these used 2.6 vCPU-hours."]}}